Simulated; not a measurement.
{"formula": "Ca2B5O9Br", "space_group": "Pnn2", "property": "refractive index and optical absorption", "method": {"name": "r²SCAN by independent particles, moved to HSE06's gap, without excitons, local fields, phonons or spin–orbit coupling", "program": "dft", "known_error": "In our tests on 54 crystals with direct gaps over 1.2 eV, it missed the refractive index measured below the gap by 3% on average, while Abbe numbers were about a quarter too high, and absorption near the edge was often only half the measured."}, "notes": ["The onsets share the error of HSE06's gap. In our tests on 19 crystals other than halides to which it gave over 6 eV, HSE06 missed the measured gap, mostly an edge of absorption, by 0.65 eV on average, and was usually too narrow.", "The remaining notes are on the crystal's structure and ground state.", "The gap in r²SCAN is typically 20 to 30% too narrow, by our tests."], "values": {"refractive_index_at_long_wavelengths": 1.65, "electronic_permittivity": 2.71, "refractive_index_at_589_nm": 1.66, "refractive_index_at_589_nm_by_polarisation": {"along a": 1.66, "along b": 1.66, "along c": 1.67}, "birefringence_at_long_wavelengths": 0.009, "birefringence_at_589_nm": 0.009, "abbe_number": 66, "onset_of_direct_absorption_at_1_per_μm_eV": 7.55, "onset_above_band_gap_eV": 0.57, "onset_of_direct_absorption_at_10_per_μm_eV": 8.04, "direct_absorption_at_589_nm_per_μm": 0, "efficiency_of_an_ideal_solar_cell_0.5_μm_thick_by_direct_absorption_percent": 0.0}, "structure": {"cell": {"a": 11.272, "b": 11.417, "c": 6.269}, "sites": [["Ca", "4c", 0.0364, 0.2476, 0], ["Ca", "4c", 0.2456, 0.4662, 0.332], ["B", "4c", 0.0159, 0.7672, 0.4555], ["B", "4c", 0.1812, 0.7269, 0.6917], ["B", "4c", 0.2067, 0.1916, 0.5182], ["B", "4c", 0.2244, 0.8053, 0.3318], ["B", "4c", 0.2465, 0.5265, 0.7909], ["O", "4c", 0.0516, 0.7396, 0.6562], ["O", "4c", 0.0961, 0.7859, 0.2958], ["O", "4c", 0.0996, 0.2287, 0.3954], ["O", "4c", 0.1951, 0.7523, 0.9146], ["O", "4c", 0.2023, 0.2111, 0.7447], ["O", "4c", 0.2169, 0.6062, 0.6348], ["O", "4c", 0.2197, 0.0613, 0.4897], ["O", "4c", 0.2399, 0.4138, 0.7229], ["O", "4c", 0.2486, 0.8119, 0.5619], ["Br", "2a", 0, 0, 0.9242], ["Br", "2b", 0, 0.5, 0.1584]], "relaxed_in": "r²SCAN", "starting_structure": "a measured one from the Crystallography Open Database"}, "ground_state": {"method": "r²SCAN", "program": "dft", "energy_above_hull_meV_per_atom": 0, "magnetic_order": "none"}, "notes_on_the_results": {"notes": ["Every transition is moved up by 1.10 eV, which makes the least direct gap 7.08 eV, as in HSE06. The band gap in HSE06 is 6.98 eV, and without phonons nothing is absorbed between the two.", "The transition across r²SCAN's least direct gap, at Γ, is weak: its Kane energy 2|p|²/m is 0.01 eV, as a mean over polarisations (0.00 along a, 0.00 along b and 0.04 along c). The first transition at that point whose mean Kane energy is 1 eV or more lies 0.72 eV higher.", "Direct absorption that is under 1 per μm, but can still matter in a thick piece, begins at the least direct gap of 7.08 eV.", "Some polarisation reaches 1 per μm at 7.52 eV, and at 7.62 eV all of them do, a spread of 0.10 eV. By axis, it is first reached at 7.62 eV along a, 7.52 eV along b and 7.52 eV along c.", "Up to 14 eV, the mean ε₂, smoothed by 0.1 eV, has a peak of 3.6 at 10.1 eV."]}, "run_times": {"this_property": ["HSE06 single point with band energies (68 atoms, 12 k-points, bands at 6 k-points): 59 s on 32 vCPUs (AMD EPYC).", "r²SCAN single point with independent-particle optics (68 atoms, 24 k-points, 12-point k-mesh for the optics, 426 bands, k·p interpolation between the k-points): 1.8 min on 16 vCPUs (AMD EPYC).", "r²SCAN single point with independent-particle optics (68 atoms, 24 k-points, 1 k-point for the optics, 168 empty bands): 72 s on 16 vCPUs (AMD EPYC).", "Together these used 79 vCPU-minutes."]}}